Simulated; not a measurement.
{"material": "amorphous Fe₇₁Ta₁₇B₁₂", "nominal_atomic_percent": {"B": 12.0, "Fe": 71.0, "Ta": 17.0}, "how_its_cells_were_made": "The learned potential PET-OMat-S 1.0 cooled 4 melts of about 100 atoms (starting temperature 3300 to 4100 K) at 92 to 110 K/ps, with its pressure corrected to DFT's, to 45% of their starting temperature, and then to 300 K in a few ps. VASP, in r²SCAN at one k-point, with collinear spin from a ferromagnetic start, then relaxed each glass's atoms and volume at 0 K. So fast a quench leaves more disorder than a real glass has, and the composition may really crystallise or unmix.", "cell": "Number 2 of 4. One cell's values scatter about the glass's.", "atoms_in_the_cell": {"B": 12, "Fe": 73, "Ta": 18}, "structure": {"method": "A learned potential's quench, relaxed in r²SCAN by VASP.", "cubic_cell_side_angstrom": 10.783, "positions_angstrom": {"B": [[3.37, 6.66, 9.25], [1.71, 3.84, 9.13], [0.25, 6.61, 10.58], [3.51, 0.8, 0.86], [10.01, 8.88, 7.16], [5.82, 4.3, 2.38], [7.98, 0.89, 2.28], [9.62, 3.54, 9.56], [6.14, 7.82, 9.34], [9.57, 4.64, 6.27], [9.28, 1.91, 3.0], [7.23, 5.0, 9.53]], "Fe": [[4.68, 0.85, 10.02], [8.94, 0.07, 9.8], [5.61, 0.38, 1.74], [7.43, 6.52, 8.14], [7.9, 5.28, 2.54], [10.64, 10.62, 8.24], [5.34, 5.96, 8.94], [5.69, 6.85, 6.34], [3.54, 7.03, 7.17], [8.14, 8.12, 6.31], [4.63, 2.73, 1.25], [6.6, 1.82, 6.4], [4.15, 8.68, 8.98], [6.69, 0.35, 8.46], [4.04, 9.63, 0.69], [8.39, 2.07, 8.83], [1.89, 10.41, 4.32], [3.14, 2.33, 8.88], [9.07, 9.12, 4.44], [4.37, 9.7, 3.57], [6.23, 1.11, 3.89], [2.41, 7.91, 4.88], [3.41, 1.18, 2.84], [3.98, 9.22, 6.13], [0.15, 10.4, 0.29], [8.47, 10.55, 6.93], [9.9, 10.55, 2.61], [1.69, 5.89, 1.2], [8.05, 9.95, 0.99], [0.88, 1.53, 2.39], [8.13, 4.16, 7.77], [10.76, 1.7, 4.53], [4.17, 0.72, 5.22], [6.17, 9.59, 10.34], [6.08, 8.87, 7.59], [8.41, 7.88, 2.42], [9.94, 6.15, 1.49], [5.9, 4.28, 6.5], [5.98, 4.6, 0.39], [4.52, 7.29, 4.24], [1.38, 6.01, 8.93], [9.4, 5.85, 9.59], [9.89, 6.66, 7.32], [0.06, 8.25, 9.16], [0.4, 4.01, 5.15], [4.65, 7.16, 0.21], [3.21, 7.8, 2.29], [6.36, 10.03, 5.55], [3.48, 4.77, 8.0], [7.22, 9.91, 3.23], [1.75, 3.42, 7.02], [2.28, 2.47, 4.62], [1.26, 5.97, 6.36], [0.14, 8.01, 5.4], [9.77, 8.27, 0.43], [6.05, 5.26, 4.3], [4.43, 0.34, 7.68], [6.95, 7.57, 4.24], [10.62, 10.4, 5.73], [5.88, 6.41, 2.21], [0.39, 4.3, 10.75], [2.29, 3.58, 2.36], [0.48, 2.06, 9.08], [2.0, 10.22, 1.74], [2.01, 2.14, 0.3], [5.88, 8.65, 1.89], [4.05, 2.66, 6.64], [10.68, 4.37, 8.04], [8.49, 0.79, 4.64], [7.38, 2.9, 2.34], [7.77, 5.72, 5.94], [3.93, 5.26, 2.42], [8.45, 4.22, 0.36]], "Ta": [[6.96, 1.58, 0.1], [9.83, 2.12, 6.79], [3.38, 4.66, 10.6], [4.88, 3.04, 4.08], [1.52, 5.91, 3.66], [8.37, 8.68, 8.93], [7.41, 6.88, 0.22], [2.06, 8.07, 10.68], [5.69, 3.17, 8.84], [2.25, 10.68, 9.55], [1.94, 0.88, 6.76], [9.55, 6.26, 4.37], [10.29, 3.92, 2.62], [3.49, 5.04, 5.43], [8.2, 3.41, 4.78], [9.7, 1.89, 0.66], [1.66, 8.71, 7.39], [0.41, 8.32, 2.74]]}}, "density": {"method": "The volume that VASP's r²SCAN gave after the learned potential's quench.", "known_error": "Against 31 measured amorphous metals it was 3% high on average, and its root-mean-square error in a change was 9%.", "g_per_cm3": 9.88}}